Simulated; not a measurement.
{"formula": "ScTiSbO6", "space_group": "P-31c", "property": "point defect", "of": {"defect": "Sb on Ti's site"}, "method": {"name": "r²SCAN supercell at one k-point, searched from several starting structures in PBEsol, relaxed in VASP, given its energies by single points in our DFT code, corrected for its size, and set against HSE06's band edges", "program": "VASP 6.6.1 for the supercells' structures, with our DFT code for their energies, our DFT code for the band edges and the permittivity, and pydefect 0.10.1 for the correction", "known_error": "This sort of defect wasn't checked systematically, but donors' levels deeper than 0.1 eV were 0.4 eV from measured ones on average, and anion vacancies' 0.6 eV; formation energies were 0.5 eV off for Schottky and Frenkel pairs, nearly all in halides, and a like calculation of neutral oxygen vacancies was 0.8 eV off. All those tests but the oxygen vacancies' had VASP's energies for the supercells, and not our DFT code's. The cells weren't relaxed again in our DFT code, which would usually change the energies only slightly. A capture's relaxation and emission peak are more sensitive to that."}, "notes": ["Charges from +1 to −1 were calculated, in a supercell of 72 atoms whose images lie 10.2 Å apart. There, at one mean-value k-point, away from Γ, VASP relaxed ten defect structures with PBEsol, and then, with r²SCAN, the best at each charge that the defect held. A relaxation stops, often at its first step in the second functional, once it is predicted to gain under 4 meV more in the first or 8 meV in the second, and that gain is counted. One that runs out of steps may have up to 50 meV left. The size correction (after Kumagai and Oba) uses a static permittivity of 27 to 28 by axis.", "Only the nearest neighbours are listed, so longer bonds may be left out. In such a compound of Ti, HSE06's gap may be too wide as well as too narrow, and the levels' depths err with it. The edges' error also passes into the formation energies of charged states, and of those with a shallow or localised carrier.", "The remaining notes are on the crystal's structure and ground state.", "In a wide-gap oxide of Ti, V, Nb, Ta, Mo or W, the gap in r²SCAN is typically 0 to 15% below the measured edge of absorption, by our tests."], "caution": "Some of these results are doubtful; see the notes after them.", "values": {"host_band_gap_eV": 4.44, "stable_charges": [1, 0], "further_charges_may_be_stable": true, "transition_levels": [{"charges": "+1/0", "above_valence_band_eV": 3.84, "below_conduction_band_eV": 0.6, "kind": "electron localised at the defect"}], "formation_energy_with_fermi_level_at_valence_band_top_eV": {"+1": -3.01, "0": 0.83, "-1": 5.66}, "formation_energy_with_fermi_level_in_mid_gap_eV": -0.79, "growth_for_these_energies": {"favours_the_defect": "most", "chemical_potentials_from_elements_at_0_K_eV": {"Sb": -2.3, "Ti": -7.78}, "in_equilibrium_with": ["the phases into which the crystal would decompose, in its place", "solid TiO₂ from the Materials Project", "solid SbO₂ from the Materials Project"]}, "opposite_growth": {"chemical_potentials_from_elements_at_0_K_eV": {"Sb": -2.9, "Ti": -7.78}, "in_equilibrium_with": ["the phases into which the crystal would decompose, in its place", "O₂ gas at 1000 K and 1 bar", "solid TiO₂ from the Materials Project", "solid ScSbO₄ from OQMD", "solid Sc₁₁Sb₃O₂₄ (structure by analogy)"], "adds_to_formation_energy_eV": 0.61}, "unpaired_electrons": {"+1": 0, "0": 1}, "capture_of_a_carrier": {"charge_before": 0, "captures": "hole", "zero_phonon_line_eV": 3.84, "relaxation_energy_eV": 0.84, "mean_phonon_energy_meV": 77, "huang_rhys_factor": 10.9, "classical_barrier_to_nonradiative_capture_eV": 2.66, "emission_peak_if_radiative_eV": 2.99, "emission_width_at_300_K_eV": 0.63}}, "structure": {"cell": {"a": 5.103, "c": 9.12}, "sites": [["Sc", "2b", 0, 0, 0], ["Ti", "2c", "1/3", "2/3", 0.25], ["Sb", "2d", "2/3", "1/3", 0.25], ["O", "12i", 0.0025, 0.3497, 0.1334]], "relaxed_in": "r²SCAN", "starting_structure": "a calculated one from the Alexandria database"}, "ground_state": {"method": "r²SCAN", "program": "our DFT code", "energy_above_hull_meV_per_atom": 58, "magnetic_order": "none"}, "notes_on_the_results": {"notes": ["Aligned by the mean electrostatic potential, HSE06's valence-band top lies 0.73 eV below r²SCAN's, and its conduction-band bottom 0.53 eV above r²SCAN's, whose gap is 3.17 eV with the supercell's settings. These values leave out spin–orbit coupling, which hardly changes the ground state's gap. Unless it is said below, a deep level stays put while those edges move, so its depth changes by that edge's shift.", "The formation energies and levels are from single points in our DFT code with r²SCAN, at the same k-point, on the structures that VASP relaxed: the perfect cell's and the defect's at charges of +1 and −1, and also as the trapped electron distorts it. The elements' energies are our DFT code's too, as the chemical potentials are. The structures, the spins, the orbitals that decide which states count and the relaxation that follows a capture are VASP's. So are r²SCAN's own gap and band edges above, and the energy by which the perfect crystal traps a carrier, which therefore compares only roughly with the energies here.", "At the level (+1/0) the electron is localised on a single Ti (one with 6 O neighbours). Its energy is taken from the orbital that it fills, in the distorted cell with that orbital empty, since r²SCAN would spread it out, and moves with the conduction-band bottom from r²SCAN to HSE06. It isn't known whether the defect can turn negative, since no starting structure put a second electron into the first one's distortion.", "At a charge of +1, it has 6 O at 1.98 Å, where Ti had 6 O at 1.97 Å. At a charge of 0 the defect has the localised electron. 84% of its orbital is on one Ti. The Ti's 6 bonds to O, of 1.97 Å, lengthen by between 0.03 and 0.10 Å.", "These energies put the crystal 58 meV per atom above its competing phases of other formulas, so it is taken as level with them, which narrows the chemical potentials' range or fixes them.", "At a charge of 0 the defect can capture a hole from the valence-band top, which frees 3.84 eV. The atoms then move, by 1.0 amu^½ Å in mass-weighted distance, and give 0.84 eV to phonons, so the emission peaks at 2.99 eV. Of that relaxation, 0.35 eV is the correction for the cell's size, mostly for the ions' polarisation beyond it. The motion and its forces are only those within the cell. By the forces that set off that motion, the phonons' mean energy is 77 meV, and so the Huang–Rhys factor is 11. That makes the band 0.60 eV wide at half its height in the cold, and 0.63 eV at 300 K. The two states' parabolas cross 2.7 eV up, which is the classical barrier to capture without light. Any error in HSE06's gap passes into these energies. Stiff modes rule the phonons' mean energy, so the Huang–Rhys factor is a lower bound. The hole is taken from its band's edge, though by this method it first traps itself in this crystal, by 0.67 eV, which would lower the zero-phonon line by as much. In our tests in GaN, this method's emission peaks were 0.15 to 0.9 eV too low.", "By this method an electron also traps itself in the perfect crystal, by 0.42 eV, so no more than the rest of its depth binds it to the defect.", "O₂ is taken as no richer than at 1000 K and 1 bar, and all else is at 0 K. With the Fermi level less than 3.01 eV above the valence-band top its energy is below zero, so it would form until it had pushed the Fermi level back. No growth is in equilibrium with so unstable a crystal. Its own atoms' chemical potentials are on average 0.06 eV higher than those that are used, and one element's may be many times that, which would shift the formation energies, but not the levels."]}, "run_times": {"this_property": ["Our DFT code, r²SCAN single point (18 atoms, 48 k-points): 11 s on 4 vCPUs (Intel Xeon).", "Our DFT code, HSE06 single point with band energies (18 atoms, 32 k-points, bands at 1 k-point): 31 s on 16 vCPUs (Intel Xeon).", "Our DFT code, r²SCAN single point with band energies (18 atoms, 144 k-points, bands at 4 k-points): 23 s on 4 vCPUs (Intel Xeon).", "Our DFT code, r²SCAN DFPT Γ-point phonons, permittivity and Born charges with their ground state (18 atoms, 48 k-points, further k-points of its own for the field's response): 26 s on 16 vCPUs (AMD EPYC).", "pydefect, finite-size charge corrections, 18 runs: 2 to 4 s each on 4 vCPUs (AMD EPYC), summing to 41 s.", "Our DFT code, r²SCAN single point, 4 runs (72 atoms, 1 k-point): from 35 s (charged cell) to 1.8 min on 4 vCPUs (Intel Xeon), summing to 3.9 min.", "Our DFT code, r²SCAN single point with band energies (18 atoms, 144 k-points, bands at 14 k-points): 36 s on 4 vCPUs (Intel Xeon).", "Its runs, timed or not, include those on the perfect crystal, and any on an element, but not those behind its hull of competing phases."]}}